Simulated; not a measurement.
{"formula": "LaYTe6", "space_group": "Amm2", "property": "Bader charges", "method": {"name": "r²SCAN+rVV10, with Bader's analysis of the density", "program": "our DFT code", "known_error": "In our tests on over 100 crystals, our DFT code's and VASP's mean charges of an element differed by 0.01 e in the median, and by about 0.3 e at most, in perchlorates, where our DFT code's match a calculation with all the electrons."}, "notes": ["Sites are numbered by element in the order of the structure's list, and are given only where an element's atoms differ by 0.05 e or more.", "A Bader charge is not an oxidation state: in a salt it's usually smaller, and in an alloy it also counts how the atoms share the space.", "Our own script averages the atoms' charges, and gives any maximum of the density on a bond between two like atoms of a non-metal or metalloid to those atoms.", "Electrons between the atoms, as in an electride, count as an atom's unless the density has a maximum there.", "The values leave out spin–orbit coupling."], "structure": {"cell": {"a": 4.396, "b": 4.331, "c": 26.181}, "sites": [["La", "2a", 0, 0, 0], ["Y", "2b", 0.5, 0, 0.3389], ["Te", "2a", 0, 0, 0.2431], ["Te", "2a", 0, 0, 0.6002], ["Te", "2a", 0, 0, 0.8724], ["Te", "2b", 0.5, 0, 0.0999], ["Te", "2b", 0.5, 0, 0.4617], ["Te", "2b", 0.5, 0, 0.7432]], "relaxed_in": "r²SCAN+rVV10", "starting_structure": "a calculated one from the Alexandria database"}, "values": {"mean_charges_e": {"La": 1.65, "Y": 1.83, "Te": -0.58}, "charges_of_unlike_sites_e": {"Te1": -0.3, "Te2": -0.28, "Te3": -1.19, "Te4": -0.28, "Te5": -1.12, "Te6": -0.31}, "mean_basin_volumes_Å3": {"La": 22.0, "Y": 16.4, "Te": 35.1}}, "ground_state": {"method": "r²SCAN+rVV10", "program": "our DFT code", "energy_above_hull_meV_per_atom": 7, "magnetic_order": "none"}, "run_times": {"this_property": ["Our DFT code, r²SCAN+rVV10 single point with Bader charges (8 atoms, 480 k-points): 22 s on 16 vCPUs (AMD EPYC)."]}}